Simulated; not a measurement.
{"material": "amorphous SiO₂/largely crystalline HfO₂ with an oxide layer of 50% Mg and 50% Sr, at 10.9×10¹⁴ cations/cm²", "family": "thinner and thicker dipole layers between amorphous silica and largely crystalline hafnia", "design": {"dopant": "Mg", "codopant": "Sr", "share": 50, "cations": 12}, "added_cations_1e14_per_cm2": {"Mg": 5.44, "Sr": 5.44}, "method": "Learned potentials made this structure. NEP89 quenched the two films, and PET-MAD relaxed them, and then, with every mass set to 25 u, melted the middle of the stack at 5000 K, held it at 3200 K for 4.5 ps, cooled it to 1400 K in 9 ps and then to 100 K, and relaxed it. r²SCAN at 500 eV (PAW, Γ point, dipole correction) then relaxed it for up to 12 steps, towards 0.12 eV/Å. Atoms tagged 0 stayed where the potentials put them, and those tagged 2 moved as one body. The undoped stacks' and crystalline oxides' values were calculated beforehand in the DFT code, with the same PAW files. A threshold shift is the vacuum step of a blank, which is the same stack with a layer of HfO₂, less this stack's. The blank's layer has as many cations as this one. What HSE06 adds to the blank is taken from a blank with eight. No cell was tested for whether bonds still join the silica to the hafnia.", "check_against_measurements": "At this dose the method failed its check. With La, Al and Y, mean shifts from the blank were 0.37 V off, where predicting no shift gives 0.29, though the three came out in the measured order. From the stack with no layer, which wasn't the check's zero, they were 0.20 V off. The measured values were interpolated or scaled from other doses, and the other elements and quantities are unchecked at this one. Measured with Mg alone, in other stacks: −0.2 V (Ritzenthaler et al., ICICDT 2015) and −0.5 V (Sato et al., VLSI Symposium 2008), both at unknown doses. Measured with Sr alone, in other stacks: the most negative of five caps of unknown dose (Kirsch et al., Applied Physics Letters, 2008), whose shifts were 0.25 to 0.6 V in size (Sivasubramani et al., VLSI Symposium 2007).", "limits": "There is no silicon channel, gate metal or fixed charge, and the layer was put at the interface by hand. The potentials have no explicit long-range electrostatics. PET-MAD's energies favour large dipoles more than r²SCAN's do, so it probably exaggerates differences between layers. The slab's free faces can set its gap. The melt's height is fixed by an assumed volume for each oxide, which the added thickness mostly repeats.", "note": "This is one small glass. Its step scatters from glass to glass by 0.6 to 1.2 V, depending on the layer, so only the mean of many is a prediction. A state's shares are as the DFT code divides it among the atoms, and another division would give other shares.", "zero_of_the_shifts": "The blank only adds HfO₂ to HfO₂, which should shift nothing, yet its vacuum step lies 0.41 ± 0.05 V from that of the stack with no layer, for an unknown cause. So the zero of these shifts is unsure by about that much, and those from the blank were mostly more negative than the measured ones.", "threshold_shift_of_all_cells_V": {"mean": -1.234, "standard_error": 0.091, "cells": 128, "mean_from_the_stack_with_no_layer": -0.824}, "r2SCAN": {"vacuum_step_hafnia_less_silica_eV": -1.522, "slab_gap_eV": 3.709, "highest_filled_state_shares": {"Si": 0.04, "O": 0.95, "Hf": 0.0, "Mg": 0.01, "Sr": 0.0}, "lowest_empty_state_shares": {"Si": 0.0, "O": 0.4, "Hf": 0.59, "Mg": 0.01, "Sr": 0.0}, "threshold_shift_V": 0.158, "largest_force_left_eV_per_angstrom": 0.116, "dopants": {"Mg": {"effective_coordination_number": 3.87, "oxygen_bond_angstrom": 2.001, "share_of_its_oxygens_on_Si": 0.43, "share_of_its_oxygens_on_Hf": 0.57}, "Sr": {"effective_coordination_number": 5.25, "oxygen_bond_angstrom": 2.528, "share_of_its_oxygens_on_Si": 0.54, "share_of_its_oxygens_on_Hf": 0.61}}, "Si_O_Si_bridges": 41, "oxygens_on_one_Si": 15, "O_O_bonds": 0}, "structure_from_the_learned_potentials": {"cell_angstrom": [10.5, 10.5, 30.0], "elements": "Si O O O O Si Si O O O Si O Si O O Si Si O Si Si O O O O O O O Si O O Si O O O O O O O Si O Si Si O O Si O Si O O O O Si O O O O Si O O O Si O O Si O O Si O O Si Si Si O O O O Hf O O Hf Hf O O O O O Hf O O O O O Hf O O O Hf O O O O O O Hf O O Hf Hf Hf O O O O O Hf O O Hf Hf Hf O O Hf O O Hf O O O O Hf Hf O O Hf O Hf O Hf Hf O Hf Hf O Mg O Sr O Mg Mg O O O Sr Sr Sr O O Sr Mg O O O O Sr Mg Mg O", "tags": "111110100100100011010101010011010011110010011010100100100001111001011011112111211211121112121122212211112122121221111112222221212122112222122222111111111111111111111111", "positions_angstrom": [[9.373, 6.201, 13.651], [7.23, 8.807, 12.388], [2.816, 6.625, 12.302], [7.956, 5.506, 13.28], [5.365, 9.224, 20.071], [1.683, 9.349, 6.058], [9.305, 6.627, 9.774], [3.358, 4.165, 8.654], [4.925, 0.256, 5.815], [9.597, 9.669, 11.001], [9.61, 0.079, 6.242], [5.833, 0.377, 8.282], [3.972, 2.899, 11.57], [0.012, 7.313, 8.934], [5.95, 8.423, 5.486], [5.747, 9.278, 8.552], [8.452, 2.054, 10.125], [1.703, 5.027, 10.352], [7.364, 8.308, 6.33], [6.959, 2.128, 11.978], [2.105, 6.207, 7.901], [9.195, 7.189, 14.972], [8.967, 1.576, 6.064], [0.069, 5.137, 13.674], [4.511, 8.769, 7.607], [5.613, 8.922, 10.106], [7.072, 8.589, 7.913], [4.584, 9.181, 6.013], [9.966, 1.758, 10.584], [3.01, 2.69, 12.854], [1.116, 0.447, 8.363], [5.356, 2.15, 12.022], [8.209, 4.13, 6.754], [3.106, 8.949, 5.335], [9.91, 7.325, 12.538], [2.581, 5.384, 17.483], [7.475, 0.99, 10.914], [4.746, 9.255, 12.552], [8.014, 2.541, 6.986], [8.266, 6.064, 8.655], [8.872, 8.607, 12.003], [0.682, 6.831, 7.53], [0.907, 7.991, 6.451], [1.064, 0.353, 12.401], [5.806, 8.449, 11.664], [1.533, 2.036, 8.348], [2.875, 2.433, 14.471], [8.243, 2.182, 8.558], [9.629, 5.399, 10.743], [2.145, 10.183, 7.37], [6.48, 2.259, 6.578], [0.194, 0.359, 11.106], [10.131, 0.107, 7.8], [10.202, 5.732, 6.874], [7.501, 2.127, 13.468], [7.892, 6.78, 6.161], [8.597, 5.654, 7.105], [3.987, 2.076, 7.388], [8.492, 9.428, 5.922], [8.334, 7.571, 10.675], [2.374, 3.909, 16.813], [3.842, 6.46, 9.862], [7.681, 3.33, 11.001], [5.31, 1.259, 7.019], [0.48, 10.253, 5.364], [3.489, 2.2, 10.177], [3.064, 2.584, 8.586], [1.257, 10.412, 9.878], [5.548, 6.798, 11.747], [2.675, 5.5, 9.221], [4.058, 6.085, 11.444], [9.426, 8.834, 14.936], [5.778, 10.222, 16.734], [8.192, 4.515, 16.063], [1.98, 9.301, 22.852], [8.296, 5.57, 18.604], [7.765, 0.225, 17.373], [3.509, 0.107, 21.111], [8.979, 9.301, 22.85], [4.891, 1.592, 17.137], [4.26, 6.439, 17.107], [3.73, 8.974, 24.664], [6.799, 2.686, 20.835], [0.82, 3.469, 17.026], [8.056, 9.032, 18.347], [1.976, 1.328, 22.65], [0.115, 2.005, 18.198], [0.08, 5.107, 21.027], [4.045, 5.517, 20.912], [5.479, 4.049, 22.85], [6.984, 5.365, 21.019], [8.98, 4.052, 22.853], [5.745, 7.404, 20.634], [5.767, 4.266, 18.398], [3.729, 1.282, 24.604], [0.228, 6.534, 24.615], [3.731, 10.413, 23.134], [3.385, 2.874, 17.498], [7.23, 6.532, 24.61], [1.98, 4.052, 22.848], [10.08, 7.586, 19.8], [9.068, 3.084, 19.075], [3.96, 0.488, 18.673], [5.344, 0.82, 20.376], [0.232, 3.723, 24.663], [7.647, 7.806, 20.75], [5.479, 7.828, 24.24], [0.228, 10.415, 23.134], [7.628, 3.797, 17.746], [7.228, 3.723, 24.665], [1.24, 1.958, 19.834], [0.228, 8.976, 24.663], [8.977, 1.329, 22.653], [4.166, 2.613, 20.537], [5.415, 4.13, 20.324], [6.647, 2.367, 16.463], [9.425, 1.33, 16.576], [8.497, 1.848, 20.645], [8.926, 6.062, 20.395], [8.979, 7.829, 24.241], [8.98, 6.58, 22.656], [3.731, 6.532, 24.612], [5.479, 2.577, 24.24], [5.477, 1.328, 22.654], [0.229, 1.282, 24.606], [2.035, 10.449, 19.739], [7.228, 8.974, 24.664], [0.255, 10.139, 20.948], [5.477, 6.576, 22.656], [6.467, 1.29, 18.703], [8.979, 2.577, 24.239], [1.978, 7.83, 24.244], [9.144, 0.623, 19.124], [9.283, 9.46, 13.472], [0.23, 5.167, 23.141], [5.48, 9.299, 22.848], [3.73, 5.166, 23.139], [7.23, 1.281, 24.611], [9.0, 9.231, 20.121], [7.23, 5.164, 23.138], [1.978, 6.58, 22.659], [1.98, 2.577, 24.236], [7.231, 10.415, 23.137], [3.729, 3.723, 24.664], [1.729, 8.821, 17.167], [2.834, 3.934, 15.217], [7.622, 7.049, 16.857], [4.198, 1.648, 15.085], [0.617, 0.469, 15.819], [2.352, 2.659, 21.19], [4.434, 4.477, 11.578], [1.462, 1.778, 14.812], [8.142, 9.453, 15.735], [9.72, 3.09, 14.659], [1.834, 6.525, 20.108], [6.135, 10.388, 14.251], [5.585, 6.091, 15.807], [7.421, 0.113, 21.024], [2.506, 9.06, 11.866], [7.752, 5.354, 11.376], [1.243, 0.281, 17.732], [0.353, 9.081, 15.688], [5.316, 7.082, 18.666], [3.536, 8.202, 16.729], [6.237, 4.152, 14.6], [4.642, 9.166, 18.167], [0.893, 5.633, 11.914], [2.27, 8.626, 19.064]]}, "structure_after_r2SCAN": {"cell_angstrom": [10.5, 10.5, 30.0], "elements": "Si O O O O Si Si O O O Si O Si O O Si Si O Si Si O O O O O O O Si O O Si O O O O O O O Si O Si Si O O Si O Si O O O O Si O O O O Si O O O Si O O Si O O Si O O Si Si Si O O O O Hf O O Hf Hf O O O O O Hf O O O O O Hf O O O Hf O O O O O O Hf O O Hf Hf Hf O O O O O Hf O O Hf Hf Hf O O Hf O O Hf O O O O Hf Hf O O Hf O Hf O Hf Hf O Hf Hf O Mg O Sr O Mg Mg O O O Sr Sr Sr O O Sr Mg O O O O Sr Mg Mg O", "tags": "111110100100100011010101010011010011110010011010100100100001111001011011112111211211121112121122212211112122121221111112222221212122112222122222111111111111111111111111", "positions_angstrom": [[9.271, 6.272, 13.635], [7.149, 8.83, 12.366], [2.757, 6.596, 12.329], [7.877, 5.535, 13.25], [5.027, 9.274, 20.075], [1.683, 9.349, 6.058], [9.289, 6.656, 9.773], [3.358, 4.165, 8.654], [4.925, 0.256, 5.815], [9.532, 9.711, 10.984], [9.61, 0.079, 6.242], [5.833, 0.377, 8.282], [3.9, 2.92, 11.579], [0.012, 7.313, 8.934], [5.95, 8.423, 5.486], [5.747, 9.278, 8.552], [8.399, 2.074, 10.133], [1.703, 5.019, 10.358], [7.364, 8.308, 6.33], [6.887, 2.184, 11.97], [2.105, 6.207, 7.901], [9.0, 7.25, 14.946], [8.967, 1.576, 6.064], [-0.024, 5.22, 13.7], [4.511, 8.769, 7.607], [5.579, 8.921, 10.1], [7.072, 8.589, 7.913], [4.584, 9.181, 6.013], [9.911, 1.792, 10.606], [2.884, 2.755, 12.828], [1.116, 0.447, 8.363], [5.279, 2.167, 12.062], [8.209, 4.13, 6.754], [3.106, 8.949, 5.335], [9.819, 7.4, 12.546], [2.314, 5.407, 17.469], [7.406, 1.027, 10.929], [4.65, 9.278, 12.534], [8.014, 2.541, 6.986], [8.266, 6.064, 8.655], [8.787, 8.664, 11.986], [0.682, 6.831, 7.53], [0.907, 7.991, 6.451], [1.007, 0.37, 12.398], [5.725, 8.471, 11.664], [1.533, 2.036, 8.348], [2.656, 2.485, 14.437], [8.243, 2.182, 8.558], [9.615, 5.44, 10.764], [2.145, 10.183, 7.37], [6.48, 2.259, 6.578], [0.145, 0.386, 11.099], [10.131, 0.107, 7.8], [10.202, 5.732, 6.874], [7.416, 2.217, 13.462], [7.892, 6.78, 6.161], [8.597, 5.654, 7.105], [3.987, 2.076, 7.388], [8.492, 9.428, 5.922], [8.298, 7.601, 10.65], [2.098, 3.942, 16.783], [3.822, 6.461, 9.88], [7.614, 3.368, 10.972], [5.31, 1.259, 7.019], [0.48, 10.253, 5.364], [3.47, 2.207, 10.179], [3.064, 2.584, 8.586], [1.219, 10.43, 9.884], [5.472, 6.826, 11.779], [2.675, 5.5, 9.221], [4.006, 6.089, 11.463], [9.214, 8.896, 14.918], [5.52, 10.282, 16.69], [7.925, 4.597, 16.069], [1.63, 9.373, 22.834], [7.93, 5.654, 18.602], [7.494, 0.283, 17.338], [3.168, 0.171, 21.092], [8.629, 9.373, 22.833], [4.618, 1.642, 17.113], [3.989, 6.468, 17.095], [3.381, 9.047, 24.647], [6.485, 2.766, 20.812], [0.534, 3.514, 16.973], [7.726, 9.087, 18.318], [1.626, 1.4, 22.633], [-0.194, 2.061, 18.166], [-0.275, 5.173, 21.015], [3.7, 5.575, 20.894], [5.129, 4.121, 22.833], [6.636, 5.443, 21.006], [8.63, 4.125, 22.836], [5.414, 7.458, 20.619], [5.417, 4.304, 18.384], [3.379, 1.354, 24.587], [-0.122, 6.606, 24.598], [3.381, 10.486, 23.116], [3.07, 2.871, 17.469], [6.88, 6.605, 24.592], [1.631, 4.125, 22.831], [9.741, 7.652, 19.779], [8.736, 3.136, 19.024], [3.671, 0.515, 18.64], [5.011, 0.87, 20.346], [-0.118, 3.795, 24.646], [7.315, 7.882, 20.742], [5.129, 7.901, 24.223], [-0.121, 10.488, 23.117], [7.303, 3.886, 17.738], [6.878, 3.795, 24.648], [0.897, 2.027, 19.822], [-0.121, 9.049, 24.646], [8.627, 1.401, 22.636], [3.835, 2.666, 20.517], [5.076, 4.187, 20.312], [6.367, 2.439, 16.444], [9.16, 1.382, 16.529], [8.164, 1.903, 20.606], [8.578, 6.147, 20.386], [8.629, 7.901, 24.224], [8.631, 6.652, 22.639], [3.381, 6.605, 24.595], [5.129, 2.649, 24.222], [5.127, 1.4, 22.636], [-0.121, 1.355, 24.589], [1.719, 10.515, 19.714], [6.878, 9.046, 24.647], [-0.096, 10.221, 20.933], [5.127, 6.648, 22.639], [6.171, 1.334, 18.689], [8.63, 2.65, 24.222], [1.629, 7.902, 24.227], [8.832, 0.68, 19.075], [9.162, 9.538, 13.458], [-0.12, 5.24, 23.124], [5.13, 9.371, 22.831], [3.38, 5.239, 23.122], [6.88, 1.354, 24.594], [8.665, 9.295, 20.094], [6.88, 5.237, 23.121], [1.628, 6.652, 22.642], [1.63, 2.65, 24.219], [6.881, 10.488, 23.12], [3.379, 3.796, 24.647], [1.46, 8.876, 17.166], [2.591, 3.978, 15.195], [7.367, 7.122, 16.806], [3.958, 1.683, 15.058], [0.362, 0.546, 15.781], [2.018, 2.726, 21.173], [4.405, 4.486, 11.6], [1.235, 1.834, 14.75], [7.907, 9.499, 15.693], [9.521, 3.222, 14.7], [1.502, 6.56, 20.084], [5.948, 10.512, 14.207], [5.329, 6.117, 15.81], [7.093, 0.18, 20.999], [2.381, 9.022, 11.968], [7.709, 5.394, 11.344], [0.958, 0.356, 17.712], [0.121, 9.144, 15.698], [5.032, 7.136, 18.65], [3.263, 8.236, 16.74], [6.049, 4.245, 14.537], [4.402, 9.207, 18.132], [0.856, 5.6, 11.933], [1.905, 8.682, 19.074]]}, "run_times": ["melt and quench of 2 cells with the learned potential PET-MAD, 64 runs (168 atoms): 3,238 to 5,884 s each on 4 vCPUs (AMD EPYC, Intel Xeon).", "r²SCAN relaxation, 128 runs (168 atoms): 125 to 979 s each on 16 vCPUs (AMD EPYC, Intel Xeon).", "HSE06 single point, 4 runs (168 atoms): 448 to 914 s each on 16 vCPUs (AMD EPYC, Intel Xeon)."]}